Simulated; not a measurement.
{"formula": "BaAsF5", "space_group": "P-1", "property": "refractive index and optical absorption", "method": {"name": "r²SCAN by independent particles, moved to HSE06's gap, without excitons, local fields, phonons or spin–orbit coupling", "program": "dft", "known_error": "In our tests on 54 crystals with direct gaps over 1.2 eV, it missed the refractive index measured below the gap by 3% on average, while Abbe numbers were about a quarter too high, and absorption near the edge was often only half the measured."}, "notes": ["The onsets rest on HSE06's gap, which is too narrow in such halides, and leave out excitons, which lower a real edge and so take back part of that error. In our tests on five, that gap lay from 1.5 eV under the measured edge of absorption to 0.3 above it.", "Coordinates of k are in the reciprocal axes of the conventional cell.", "The remaining notes are on the crystal's structure and ground state.", "The gap of a halide in r²SCAN is typically 25 to 35% too narrow, by our tests."], "structure": {"cell": {"a": 4.587, "b": 6.044, "c": 8.267, "alpha": 91.64, "beta": 103.64, "gamma": 90.13}, "sites": [["Ba", "2i", 0.1918, 0.2631, 0.3563], ["As", "2i", 0.323, 0.2186, 0.8441], ["F", "2i", 0.0596, 0.7401, 0.2565], ["F", "2i", 0.221, 0.956, 0.912], ["F", "2i", 0.2481, 0.3443, 0.0348], ["F", "2i", 0.3043, 0.5229, 0.6239], ["F", "2i", 0.3115, 0.0141, 0.6251]], "relaxed_in": "r²SCAN", "starting_structure": "a guess, made by putting other elements into another crystal's structure, and relaxing or resizing it with learned potentials"}, "values": {"refractive_index_at_long_wavelengths": 1.59, "electronic_permittivity": 2.52, "refractive_index_at_589_nm": 1.6, "refractive_index_at_589_nm_by_polarisation": {"at 15° from a": 1.56, "at 26° from b": 1.61, "at 24° from c": 1.64}, "birefringence_at_long_wavelengths": 0.072, "birefringence_at_589_nm": 0.077, "abbe_number": 57, "onset_of_direct_absorption_at_1_per_μm_eV": 7.1, "onset_above_band_gap_eV": 0.12, "onset_of_direct_absorption_at_10_per_μm_eV": 7.1, "direct_absorption_at_589_nm_per_μm": 0, "efficiency_of_an_ideal_solar_cell_0.5_μm_thick_by_direct_absorption_percent": 0.0}, "ground_state": {"method": "r²SCAN", "program": "dft", "energy_above_hull_meV_per_atom": 0, "magnetic_order": "none"}, "notes_on_the_results": {"notes": ["Every transition is moved up by 1.09 eV, which makes the least direct gap 7.10 eV, as in HSE06. The band gap in HSE06 is 6.98 eV, and without phonons nothing is absorbed between the two.", "The transition across r²SCAN's least direct gap, at a point near k = (0.42, 0.38, −0.42), is allowed: its Kane energy 2|p|²/m is 1.07 eV, as a mean over polarisations.", "The polarisations' onsets lie close together: their spread, from where one reaches 1 per μm to where all do, is 0.05 eV.", "Up to 14 eV, the mean ε₂, smoothed by 0.1 eV, has 5 peaks, of which the lowest in energy and the most prominent are 2.4 at 7.3 eV, 1.9 at 8.1 eV, 2.7 at 8.8 eV and 3.2 at 12.5 eV."]}, "run_times": {"this_property": ["HSE06 single point with band energies (14 atoms, 24 k-points, bands at 6 k-points): 15 s on 16 vCPUs (AMD EPYC).", "r²SCAN single point with independent-particle optics (14 atoms, 72 k-points, 120 bands, k·p interpolation between the k-points): 57 s on 4 vCPUs (AMD EPYC).", "r²SCAN single point with independent-particle optics (14 atoms, 72 k-points, 1 k-point for the optics, 42 empty bands): 29 s on 4 vCPUs (AMD EPYC).", "Together these used 9.7 vCPU-minutes."]}}